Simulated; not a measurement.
{"fragment": "CO", "formula": "CO", "covered_by": "CH*, 4 in the cell, or 3.9 a nm²", "face": "Ir(111)", "about": "Part of a network of reactions for the thermal atomic layer deposition of Ir on itself. The slab was cut from the crystal at rev-vdW-DF2's lattice (a = 3.859 Å), and is 11.1 Å thick, with its lowest 67% of atoms held. In rev-vdW-DF2's tests of this slab with Cl, CO and an adatom, a finer k-mesh than the energies' moved an energy of adsorption by up to 0.02 eV (1.0%), a wider cell (where the site was the same) by 0.05 eV (2.3%), and more held layers by 0.06 eV (2.9%), where the percentages are of those energies' mean size.", "method": "Plane-wave PAW DFT in our DFT code. rev-vdW-DF2 made the structures and vibrations, from starts that learned potentials proposed, and r²SCAN+rVV10, optB88-vdW and RPBE are single points on those structures. optB88-vdW is close kin to rev-vdW-DF2, so their agreement shows little. RPBE has no dispersion, so it binds large fragments too weakly, to the slab and to each other. A star marks what is adsorbed. Energies are electronic, with no zero-point energy unless they say so. PET-MAD ran with D3 dispersion. The slab is Ir96, with its lowest 64 atoms held, in a cell of 1.03 nm² by 27.5 Å, with a dipole correction. Its k-mesh is 2×2 shifted for structures and 3×3 shifted for energies, which are extrapolated from a Gaussian smearing of 0.2 eV. Each energy had a search for lower electronic states. rev-vdW-DF2's also tested for a magnet, and the other methods have spin only where it found one. In a bond or a structure the slab's atoms are marked (s) and the layer's (l), and z is from the slab's highest atom under the layer alone. Atoms count as bonded within 1.22 times the sum of their covalent radii plus 0.1 Å, and hollows of different stacking aren't told apart. Wavenumbers are with the slab held still, so by the reduced mass the stretch of a bond to one of its atoms is too low, by up to about half where that atom is much the lighter. The layer is held still too, so the stretch of a heavy atom's bond to one of its light atoms can be several times too low. The layer's copies are spectators, and whatever the equation names is added to them. Every structure has that same count, which stay whole on the slab but are arranged anew, and its energy is taken against the layer alone, as its own search arranged it, which needn't be the lowest way. What is added can squeeze the spectators into the rest of a small cell, which can cost more than on a wide face at this coverage. Only a metal atom that is added, bare or in a complex, may bond to spectators, and not if one of its ligands is their like. Any other bond to one counts as another species, and so as another step. Whether such a layer would form, or last at a process's temperature, isn't tested here.", "the_layer_alone_in_rev-vdW-DF2": {"copies_by_their_bonds": {"C to 3 Ir": 4}}, "known_errors": ["Against 9 binding energies of H, O and small molecules on Ru, Rh and Ir, derived from measurements, the mean absolute error was 0.33 eV (29% of the mean size) in rev-vdW-DF2, 0.49 (43%) in r²SCAN+rVV10, 0.33 (29%) in optB88-vdW and 0.29 (25%) in RPBE. In rev-vdW-DF2, all of them were too strong. RPBE's error is mostly that of NH₃ and two alkanes, which it binds too weakly or not at all. In rev-vdW-DF2, 7 differences between them of over 0.2 eV (0.61 on average) were 25% off, and 100% had the right sign. So rev-vdW-DF2 missed our pass mark (0.2 eV and 25%, with differences under 50% off and 85% right in sign). Trends between faces are barely tested. No measured case had a halogen, a precursor or a large ligand, or was on Mo or a compound.", "That check is of clean faces. Among spectators only two values were checked, water's binding among O on Ru and CO's barrier to burning among O on Rh (with 0.44 of a layer, against the measured 0.5), and the mean absolute error was 0.18 eV (20% of the mean size) in rev-vdW-DF2, 0.33 (37%) in r²SCAN+rVV10, 0.18 (21%) in optB88-vdW and 0.27 (30%) in RPBE. These are too few for a pass.", "A lower arrangement may exist. A fragment that is no step's reactant has seldom had such a start.", "Of 161 random states and tops on covered faces, a search twice as long from another seed found one lower by over 0.1 eV for 29 (18%), by 1.12 eV at most, and only a higher one for 25. It found one for 1 of the 2 that had none.", "In 14 random cases with no spin in the narrower cells, VASP's r²SCAN+rVV10 gave the saddles' heights over their two ends within 0.008 eV of this program's on average (1.0% of their mean size), and 0.04 eV at worst."], "search": "The learned potential PET-MAD relaxed 72 starts, and then 32 changes to the lowest. Another learned potential relaxed the lowest again. DFT relaxed 3 of the proposed structures.", "reaction": "CO(g) → CO*", "its_energy_eV": {"covered": {"rev-vdW-DF2": -2.01, "r²SCAN+rVV10": -2.24, "optB88-vdW": -1.96, "RPBE": -1.55, "range": "0.69 eV, 36% of their mean size (0.28 eV without RPBE)", "signs": "agree"}, "clean": {"rev-vdW-DF2": -2.18, "r²SCAN+rVV10": -2.43, "optB88-vdW": -2.13, "RPBE": -1.8}}, "rise_from_the_clean_face_eV": {"rev-vdW-DF2": 0.17, "r²SCAN+rVV10": 0.18, "optB88-vdW": 0.17, "RPBE": 0.25, "range": "0.08 eV, 42% of their mean size (0.01 eV without RPBE)", "signs": "agree"}, "in_rev-vdW-DF2": {"bonded": "C to 1 Ir", "bonded_on_the_clean_face": "C to 1 Ir", "bonds_to_the_slab_Å": {"C1–Ir(s)": [1.84]}, "own_bonds_Å": {"C1–O2": 1.16}, "bader_charge_e": -0.14, "bader_charges_e": {"C1": 0.97, "O2": -1.1}, "work_function_eV": {"the_layer_alone": 4.89, "with_it": 5.05}, "wavenumbers_cm-1": "63 66 449 459 497 1987", "to_the_nearest_spectators_Å": ["C1–C(l) 3.29", "C1–C(l) 3.31", "C1–C(l) 4.19"], "structure_Å": "C1 0.00 0.00 1.98; O2 0.02 0.00 3.14; Ir(s) -0.04 0.02 0.14; C(l) -0.08 3.20 1.19; C(l) -2.82 -1.54 1.19; C(l) 4.03 0.83 1.20"}, "run_times": ["a search for a fragment's layers with the learned potential PET-MAD (136 atoms): 1,180 s on 16 vCPUs (AMD EPYC).", "anneals by molecular dynamics, and relaxations with a learned potential, and not DFT (104 atoms): 106 s on one shared H100.", "relaxations with a learned potential, and not DFT, 2 runs (104 to 106 atoms): 1 to 2 s each on one shared H100.", "rev-vdW-DF2 relaxation of a slab in our DFT code, 7 runs (104 to 106 atoms): 71 to 296 s each on 16 vCPUs (AMD EPYC, Intel Xeon).", "rev-vdW-DF2 single point on a slab in our DFT code, with a search for lower electronic states, 3 runs (104 to 106 atoms): 42 to 1,049 s each on 16 vCPUs (AMD EPYC, Intel Xeon).", "a search for a fragment's poses with the learned potential PET-MAD (98 atoms): 158 s on 16 vCPUs (AMD EPYC).", "a search for a fragment's poses among spectators with the learned potential PET-MAD (106 atoms): 343 s on 16 vCPUs (Intel Xeon).", "r²SCAN+rVV10 single point on a slab in our DFT code, with a search for lower electronic states, 2 runs (104 to 106 atoms): 216 to 253 s each on 16 vCPUs (AMD EPYC).", "optB88-vdW single point on a slab in our DFT code, with a search for lower electronic states, 2 runs (104 to 106 atoms): 81 to 83 s each on 16 vCPUs (AMD EPYC).", "RPBE single point on a slab in our DFT code, with a search for lower electronic states, 2 runs (104 to 106 atoms): 54 to 86 s each on 16 vCPUs (AMD EPYC).", "rev-vdW-DF2 force constants of an adsorbate by finite differences in our DFT code (106 atoms): 334 s on 16 vCPUs (AMD EPYC)."]}